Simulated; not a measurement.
{"formula": "ZnSnSbAs", "space_group": "R3m", "property": "dielectric response", "method": {"name": "r²SCAN perturbation theory for the field, and r²SCAN+rVV10 finite displacements for the vibrations, at 0 K", "program": "dft", "known_error": "In our tests against measurements, in r²SCAN, electronic permittivities of main-group and closed-shell compounds were typically 4% too high (65 crystals), and static ones under 20 were 4% off (85, mostly measured at room temperature)."}, "notes": ["The indices and the reflectance, at normal incidence, hold well below the gap and above the vibrations, and the polarisability is by Clausius and Mossotti's relation. A single permittivity is a mean over directions, and the single index and the reflectance follow from the mean electronic permittivity. The principal indices are listed lowest first, and the birefringence is their spread.", "Tensors have x along a and y in the plane of a and b, and a Born tensor is that of the atom at its site's listed position, with a row for each direction of the field.", "The listed frequencies are harmonic, at Γ and transverse, with each degenerate set given once. Stability away from Γ wasn't calculated.", "The static permittivity is for a cell that keeps its shape, so it leaves out any part from a piezoelectric strain.", "The remaining notes are on the crystal's structure and ground state.", "With spin–orbit coupling a gap in r²SCAN+rVV10 is usually too narrow, so it needn't be nearer the real one than the gap without."], "caution": "Some of these results are doubtful; see the notes after them.", "structure": {"cell": {"a": 4.262, "c": 21.247}, "sites": [["Zn", "3a", 0, 0, 0], ["Sn", "3a", 0, 0, 0.4716], ["Sb", "3a", 0, 0, 0.8685], ["As", "3a", 0, 0, 0.3502]], "relaxed_in": "r²SCAN+rVV10", "starting_structure": "a calculated one from the Alexandria database"}, "values": {"static_permittivity": 17.9, "electronic_permittivity": 15.5, "ionic_permittivity": 2.41, "refractive_index": 3.94, "principal_refractive_indices": [3.925, 3.948, 3.948], "birefringence": 0.023, "reflectance_below_the_gap": 0.354, "electronic_polarisability_Å3_per_formula_unit": 22.0, "static_permittivity_tensor": [[17.7, 0, 0], [0, 17.7, 0], [0, 0, 18.4]], "electronic_permittivity_tensor": [[15.6, 0, 0], [0, 15.6, 0], [0, 0, 15.4]], "born_charges_e": [{"site": "Zn", "mean": 2.0, "tensor": [[1.94, 0, 0], [0, 1.94, 0], [0, 0, 2.12]]}, {"site": "Sn", "mean": 1.79, "tensor": [[1.94, 0, 0], [0, 1.94, 0], [0, 0, 1.5]]}, {"site": "Sb", "mean": -1.49, "tensor": [[-1.55, 0, 0], [0, -1.55, 0], [0, 0, -1.36]]}, {"site": "As", "mean": -2.31, "tensor": [[-2.33, 0, 0], [0, -2.33, 0], [0, 0, -2.26]]}], "infrared_active_frequencies_cm-1": [41, 124, 168, 182, 220, 235], "permittivity_that_each_adds": [0.16, 0.76, 0.0, 0.44, 0.8, 0.24], "other_optical_frequencies_cm-1": [], "highest_polar_longitudinal_frequency_cm-1": 240}, "ground_state": {"method": "r²SCAN+rVV10", "program": "dft", "energy_above_hull_meV_per_atom": 40, "magnetic_order": "none"}, "notes_on_the_results": {"notes": ["Of the 2.41 that the ions add to the mean permittivity, 0.80 comes from the vibration at 220 cm⁻¹ (kinetic energy 51% Zn and 49% As), 0.76 from that at 124 cm⁻¹ (83% Zn) and 0.44 from that at 182 cm⁻¹ (51% Sn and 49% Sb). The lowest vibration that adds 0.1 or more is at 41 cm⁻¹ (32% Zn, 32% As, 19% Sb and 18% Sn), and adds 0.16. The polar vibrations' mean frequency, weighted by what each adds and taken over inverse squares, is 116 cm⁻¹.", "The lowest optical vibration's kinetic energy is 32% Zn, 32% As, 19% Sb and 18% Sn, and the highest one's 55% Sn and 37% As.", "Spin–orbit coupling closes the gap in r²SCAN+rVV10, so these values, which leave it out, may be far off.", "With so narrow a gap the electronic permittivity can be far off.", "The remaining notes are on the crystal's structure and ground state.", "In r²SCAN+rVV10, a gap as narrow as this crystal's is often half the real one, or less."]}, "run_times": {"this_property": ["r²SCAN+rVV10 finite-difference Γ-point phonons with their ground state (4 atoms, 392 k-points): 74 s on 16 vCPUs (Intel Xeon).", "r²SCAN DFPT permittivity and Born charges with their ground state (4 atoms, 392 k-points, 1,728-point k-mesh for the field's response in a reduced basis): 4.0 min on 16 vCPUs (Intel Xeon).", "Together these used 84 vCPU-minutes."]}}